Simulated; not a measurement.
{"formula": "Sm3Tb(PO4)4", "space_group": "Cm", "property": "band gap", "method": {"name": "HSE06, without phonons or spin–orbit coupling", "program": "our DFT code"}, "notes": ["Whether the gap is direct is left open, since the calculated cell is nearly 2 copies of a smaller one, whose bands it folds together.", "Real 4f levels can lie within the gap, and absorb light below it.", "The remaining notes are on the crystal's structure and ground state.", "Sm and Tb are calculated as trivalent, with their 4f electrons held in the core, so those moments and levels are left out. Their PAW files are pslibrary's, regenerated with an added f projector that was set by agreement with VASP."], "values": {"band_gap_eV": 7.63, "gap_type": null, "least_direct_gap_eV": null}, "structure": {"cell": {"a": 9.298, "b": 7.007, "c": 9.298, "beta": 97.8}, "sites": [["Sm", "2a", 0, 0, 0], ["Sm", "2a", 0.1247, 0, 0.6244], ["Sm", "2a", 0.4995, 0, 0.4986], ["Tb", "2a", 0.6248, 0, 0.1241], ["P", "2a", 0.2507, 0, 0.2476], ["P", "2a", 0.3766, 0, 0.8757], ["P", "2a", 0.7489, 0, 0.7509], ["P", "2a", 0.8729, 0, 0.3728], ["O", "2a", 0.2122, 0, 0.8839], ["O", "2a", 0.2418, 0, 0.4122], ["O", "2a", 0.3845, 0, 0.7111], ["O", "2a", 0.4153, 0, 0.2385], ["O", "2a", 0.7081, 0, 0.3798], ["O", "2a", 0.7398, 0, 0.9153], ["O", "2a", 0.8803, 0, 0.2082], ["O", "2a", 0.9133, 0, 0.742], ["O", "4b", 0.1715, 0.3271, 0.6723], ["O", "4b", 0.1725, 0.174, 0.1707], ["O", "4b", 0.451, 0.3274, 0.4511], ["O", "4b", 0.4555, 0.1719, 0.9544]], "relaxed_in": "r²SCAN", "starting_structure": "a guess, made by putting other elements into another crystal's structure, and relaxing or resizing it with learned potentials"}, "ground_state": {"method": "r²SCAN", "program": "our DFT code", "energy_above_hull_meV_per_atom": 1, "band_gap_eV": 6.43, "magnetic_order_without_4f_moments": "none"}, "notes_on_the_results": {"notes": ["The remaining notes are on the crystal's structure and ground state.", "Sm's empty 4f level may really lie below the conduction band, and narrow the gap. Tb's filled 4f level can really lie above the anions' bands, and narrow the gap greatly. Tb₂O₃'s measured optical gap is 3.8 eV (quoted by Gillen et al., arXiv:1208.0503), while in our test HSE06 gave 5.1 with Tb's 4f shell frozen."], "on_the_method": {"known_error": "In our tests on 19 crystals other than halides to which it gave over 6 eV, HSE06 missed the measured gap, mostly an edge of absorption, by 0.65 eV on average, and was usually too narrow."}}, "run_times": {"this_property": ["Our DFT code, HSE06 single point with band energies (24 atoms, 18 k-points, bands at 6 k-points): 3.8 min on 16 vCPUs (Intel Xeon)."]}}